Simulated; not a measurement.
{"formula": "AgTiTeO6", "space_group": "C2/c", "property": "lattice thermal conductivity", "of": {"temperature_K": 600}, "method": {"name": "the phonons' Boltzmann equation with three-phonon, four-phonon and isotope scattering but none by spins, and wave-like tunnelling between branches, on forces from r²SCAN", "program": "The DFT code, phono3py 4.13 and FourPhonon 1.3, with our own scripts for the force constants", "known_error": "In our test of r²SCAN near 300 K on 44 crystals that are bonded in three dimensions, it lay typically 13% above single crystals' measured values and 50% above polycrystals', and one in ten was off by a factor of 2. None of those was a metal or a magnet, or held hydrogen."}, "notes": ["The crystal is taken as perfectly ordered, and any mixing of its elements on one kind of site, as in a solid solution, would usually lower the conductivity, and greatly if their masses differ widely.", "The conductivity is a mean over directions, for the perfect lattice as it is at 0 K, whether or not that survives to this temperature.", "The force constants were fitted to the forces in 40 randomly displaced supercells, with Born charges found by perturbation theory with PBEsol+U, on the crystal as relaxed in that, with a U of 5 eV on Ag.", "The forces are those of the antiferromagnetic state that was calculated, at 0 K. Heat that the spins carry is left out, and so is their scattering of phonons. That scattering would lower the lattice's part, above all where the spins are disordered. In our test at 300 K, MnF₂, MnO and MnTe, and NiO and Fe₂O₃ with a U, came out at 0.7 to 1.4 times their measured conductivities, but Cr₂O₃ at 3.4 times.", "The strongest bonds set the cubic forces' share, which says little of a loosely held atom.", "The carriers' medians are weighted by the heat that each mode carries, and that of the free path needn't be the product of the other two. These medians follow whichever modes still carry the heat, so more scattering can raise them.", "The carriers' speed along a direction is only its part that way, and the figures that name no direction are of the mean.", "Branches are counted from the lowest at each wavevector.", "The phonons' mesh has 350 wavevectors, and a listed mode's share of the heat is that of all its equivalent wavevectors together. The modes nearest Γ also stand for the longer waves that the mesh misses, so their shares, and those of the lowest frequencies, depend on the mesh.", "Tunnelling between branches is in the conductivity, and is left out of the shares of the heat and of the medians.", "An element's sites are numbered in the order in which the structure lists them.", "The heat capacity and the diffusivity too are the vibrations' alone.", "Wavevectors q are in the reciprocal axes of the conventional cell.", "The values leave out spin–orbit coupling.", "The remaining notes are on the crystal's structure and ground state.", "r²SCAN can choose the wrong magnetic order, or give one to a crystal that really has none."], "caution": "The crystal's structure or ground state is in some doubt; see the notes after the results.", "structure": {"cell": {"a": 5.06, "b": 9.23, "c": 9.566, "beta": 92.05}, "sites": [["Ag", "4a", 0, 0, 0], ["Ti", "4e", 0, 0.3036, 0.25], ["Te", "4e", 0, 0.6323, 0.25], ["O", "8f", 0.1462, 0.472, 0.3573], ["O", "8f", 0.193, 0.1524, 0.3649], ["O", "8f", 0.1943, 0.2274, 0.8571]], "relaxed_in": "r²SCAN", "starting_structure": "a calculated one from the Alexandria database"}, "values": {"conductivity_W_per_m_K": 3.1, "conductivity_by_axis_W_per_m_K": {"a": 4.0, "b": 3.5, "c": 1.9}, "isotopically_pure_conductivity_W_per_m_K": 3.2, "conductivity_in_100_nm_grains_W_per_m_K": 2.6, "conductivity_by_axis_within_one_100_nm_grain_W_per_m_K": {"a": 3.4, "b": 2.7, "c": 1.6}, "frequency_below_which_heat_is_carried_in_100_nm_grains_cm-1": {"50%": 70, "90%": 209}, "percent_of_heat_by_the_lowest_three_branches_in_100_nm_grains": 56, "lattice_thermal_diffusivity_mm2_per_s": 1.0, "isochoric_heat_capacity_MJ_per_m3_K": 3.07, "heat_carriers": {"median_free_path_nm": 16, "median_speed_km_per_s": 2.5, "median_lifetime_ps": 6.4, "percent_of_heat_capacity_that_carries_half_the_heat": 1.0}, "heat_carriers_along_the_best_direction": {"median_speed_km_per_s": 2.0, "median_lifetime_ps": 5.4, "percent_of_heat_capacity_that_carries_half_the_heat": 0.76}, "heat_carriers_along_the_worst_direction": {"median_speed_km_per_s": 1.4, "median_lifetime_ps": 7.4, "percent_of_heat_capacity_that_carries_half_the_heat": 0.54}, "frequency_below_which_heat_is_carried_cm-1": {"50%": 60, "90%": 175}, "percent_of_heat_by_frequency_cm-1": {"0 to 50": 40, "50 to 100": 37, "100 to 150": 10, "150 to 200": 4, "200 to 250": 2, "250 to 300": 2, "over 300": 5}, "percent_of_heat_by_branch": {"1": 23, "2": 24, "3": 17, "4": 7, "5": 5, "6": 3, "7 to 54": 21}, "modes_that_carry_the_most_heat": [{"branch": 3, "at": "q = (0, 1/5, 0)", "equivalent_wavevectors": 2, "frequency_cm-1": 41, "speed_km_per_s": 5.4, "lifetime_ps": 22, "percent_of_heat": 4.2}, {"branch": 3, "at": "q = (0, 1/5, 1/5)", "equivalent_wavevectors": 4, "frequency_cm-1": 45, "speed_km_per_s": 4.7, "lifetime_ps": 12, "percent_of_heat": 3.0}, {"branch": 2, "at": "q = (1/7, 0, 0)", "equivalent_wavevectors": 2, "frequency_cm-1": 30, "speed_km_per_s": 3.3, "lifetime_ps": 28, "percent_of_heat": 2.7}, {"branch": 2, "at": "q = (0, 1/5, 0)", "equivalent_wavevectors": 2, "frequency_cm-1": 22, "speed_km_per_s": 2.9, "lifetime_ps": 46, "percent_of_heat": 2.5}, {"branch": 2, "at": "q = (0, 1/5, 1/5)", "equivalent_wavevectors": 4, "frequency_cm-1": 30, "speed_km_per_s": 3.0, "lifetime_ps": 22, "percent_of_heat": 2.2}, {"branch": 1, "at": "q = (1/7, 0, 1/5)", "equivalent_wavevectors": 2, "frequency_cm-1": 33, "speed_km_per_s": 2.9, "lifetime_ps": 33, "percent_of_heat": 1.8}, {"branch": 3, "at": "q = (1/7, 0, 0)", "equivalent_wavevectors": 2, "frequency_cm-1": 59, "speed_km_per_s": 4.7, "lifetime_ps": 8.1, "percent_of_heat": 1.6}, {"branch": 3, "at": "q = (0, 0, 1/5)", "equivalent_wavevectors": 2, "frequency_cm-1": 29, "speed_km_per_s": 4.0, "lifetime_ps": 15, "percent_of_heat": 1.5}], "heat_capacity_weighted_anharmonic_linewidth_percent_of_frequency": 3.6, "cubic_forces_at_classical_thermal_displacements_percent_of_harmonic": 21, "four_phonon_percent_of_heat_carrying_phonons_scattering": 14, "tunnelling_percent_of_conductivity": 13}, "ground_state": {"method": "r²SCAN", "program": "dft", "energy_above_hull_meV_per_atom": 28, "magnetic_order": "antiferromagnetic"}, "notes_on_the_results": {"notes": ["The conductivity would be 17% higher without four-phonon scattering, and 1% lower in the relaxation-time approximation.", "Our own correction for the longest sound waves, which phono3py's mesh samples poorly, gives 12% of the conductivity.", "The grains' walls are taken to scatter every phonon. The conductivity in grains includes 0.42 W/(m K) of tunnelling, which was calculated again with the walls' scattering added to the modes' widths. The values by axis within one grain include tunnelling.", "Tunnelling isn't calculated again for the mean values without four-phonon scattering and with one isotope of each element, but is held at 0.42 W/(m K).", "By the fitted force constants, the lowest optical mode at Γ is 66 cm⁻¹, moving the atoms mostly along a, with 44% of its kinetic energy on Te, 36% on O (13% on O3 and 12% on O1) and 19% on Ti; and the lowest mode of the waves that double the cell, at q = (0, 0, 1/2), is 31 cm⁻¹, with 38% of its kinetic energy on Te, 28% on O (10% on O3), 19% on Ag and 15% on Ti. Under 40 cm⁻¹ the fit can be off by tens of cm⁻¹, and can hide a weak instability. A mode can be low because its atoms are heavy, so these shares needn't show which atom is held most loosely.", "A separate calculation of its harmonic spectrum, by frozen waves, found no imaginary mode at its own wavevectors.", "The remaining notes are on the crystal's structure and ground state.", "The crystal's relaxation began in space group P-31c with 18 atoms in the primitive cell, and didn't keep that symmetry.", "Against the structure on which the magnetic orders were first compared, the lowest one's relaxation strains the crystal by up to 3.1% and shifts atoms by up to 0.38 Å.", "Without a U, the gap in r²SCAN of a compound with moments on an open d shell can be several times too narrow."]}, "run_times": {"this_property": ["Drawing of randomly displaced supercells: 3 s on 4 vCPUs (AMD EPYC).", "r²SCAN single point, 44 runs (spin-polarised): from 52 s (144 atoms, 4 k-points) to 3.3 min (180 atoms, 9 k-points) on 16 vCPUs (AMD EPYC), summing to 62 min.", "PBEsol+U single point, 2 runs (36 atoms, 24 k-points, spin-polarised): 40 to 46 s each on 4 vCPUs (AMD EPYC).", "PBEsol+U single point, 2 runs (36 atoms, spin-polarised): 28 s (90 k-points) and 34 s (96 k-points) on 16 vCPUs (AMD EPYC).", "PBEsol+U search for the lowest filling of the orbitals (36 atoms, 6 k-points, spin-polarised, light settings): 18 s on 4 vCPUs (AMD EPYC).", "PBEsol+U relaxation (36 atoms, 54 k-points, spin-polarised, 7 steps): 47 s on 16 vCPUs (AMD EPYC).", "PBEsol+U single point with band energies, 3 runs (36 atoms, 90 k-points, spin-polarised): from 50 s (bands at 53 k-points) to 82 s (bands at 122 k-points) on 16 vCPUs (AMD EPYC), summing to 3.3 min.", "PBEsol+U DFPT permittivity and Born charges with their ground state (36 atoms, 90 k-points, further k-points of its own for the field's response, spin-polarised): 7.2 min on 16 vCPUs (AMD EPYC).", "phono3py and FourPhonon, phonon Boltzmann transport with three-phonon scattering and randomly sampled four-phonon processes, after a fit of force constants to given forces (18 atoms, 350 three-phonon q-points): 6.0 min on 16 vCPUs (AMD EPYC).", "Together these used 22 vCPU-hours."]}}